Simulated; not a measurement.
{"formula": "PbTmCuSe3", "space_group": "Pnma", "property": "Bader charges", "method": {"name": "r²SCAN, with Bader's analysis of the density", "program": "our DFT code", "known_error": "In our tests on ten compounds of lanthanides with 4f in the core, our DFT code's charge on the lanthanide was 0.03 to 0.08 e higher than VASP's, and no other element's differed by more."}, "notes": ["A Bader charge is not an oxidation state: in a salt it's usually smaller, and in an alloy it also counts how the atoms share the space.", "Our own script averages the atoms' charges, and gives any maximum of the density on a bond between two like atoms of a non-metal or metalloid to those atoms.", "The values leave out spin–orbit coupling.", "The remaining notes are on the crystal's structure and ground state.", "Tm is calculated as trivalent, with its 4f electrons held in the core, so their moment and levels are left out. Its PAW file is pslibrary's, regenerated with an added f projector that was set by agreement with VASP.", "Tm's empty 4f level may really lie below the conduction band, and narrow the gap.", "r²SCAN puts Cu's and Ag's filled d levels too high, so such a compound's gap is typically 0.6 to 1.1 eV too narrow, and can close.", "With spin–orbit coupling a gap in r²SCAN is usually too narrow, so it needn't be nearer the real one than the gap without.", "The ground state's values with spin–orbit coupling are our DFT code's without it, plus the changes that VASP finds in r²SCAN, since our DFT code can't add it with our PAW files that hold 4f electrons in the core."], "caution": "The crystal's structure or ground state is in some doubt; see the notes after the results.", "values": {"mean_charges_e": {"Pb": 1.07, "Tm": 1.88, "Cu": 0.3, "Se": -1.08}, "mean_basin_volumes_Å3": {"Pb": 24.6, "Tm": 14.9, "Cu": 14.0, "Se": 29.7}}, "structure": {"cell": {"a": 10.488, "b": 4.024, "c": 13.531}, "sites": [["Pb", "4c", 0.2254, 0.25, 0.0044], ["Tm", "4c", 0.4809, 0.25, 0.244], ["Cu", "4c", 0.2627, 0.25, 0.7207], ["Se", "4c", 0.0834, 0.25, 0.6084], ["Se", "4c", 0.2341, 0.25, 0.3286], ["Se", "4c", 0.454, 0.25, 0.6161]], "relaxed_in": "r²SCAN", "starting_structure": "a calculated one from the Materials Project"}, "ground_state": {"method": "r²SCAN", "program": "our DFT code", "energy_above_hull_meV_per_atom": 0, "magnetic_order_without_4f_moments": "none"}, "notes_on_the_results": {"notes": ["The remaining notes are on the crystal's structure and ground state.", "The ground state's band edges weren't searched for again with spin–orbit coupling, so its gap with that may be too wide."]}, "run_times": {"this_property": ["Our DFT code, r²SCAN single point with Bader charges (24 atoms, 72 k-points): 31 s on 16 vCPUs (AMD EPYC)."]}}